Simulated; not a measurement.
{"material": "amorphous SiO₂/largely crystalline HfO₂ with an oxide layer of 75% Y and 25% Sc", "family": "dipole layers between amorphous silica and largely crystalline hafnia", "design": {"dopant": "Y", "codopant": "Sc", "share": 25}, "added_cations_1e14_per_cm2": {"Sc": 1.81, "Y": 5.44}, "method": "Learned potentials made this structure. NEP89 quenched the two films, and PET-MAD relaxed them, and then, with every mass set to 25 u, melted the middle of the stack at 5000 K, held it at 3200 K for 4.5 ps, cooled it to 1400 K in 9 ps and then to 100 K, and relaxed it. r²SCAN at 500 eV (PAW, Γ point, dipole correction) then relaxed it for up to 12 steps, towards 0.12 eV/Å. Atoms tagged 0 stayed where the potentials put them, and those tagged 2 moved as one body. The undoped stacks' and crystalline oxides' values were calculated beforehand in the DFT code, with the same PAW files. A threshold shift is the vacuum step of a blank, which is the same stack with a layer of HfO₂, less this stack's.", "check_against_measurements": "This method missed its check: for six elements, differences between mean shifts were 0.32 V off, where 0.25 was allowed and predicting no change gives 0.44. That supports a large change's direction, and not its size. The other quantities are unchecked. Measured with Sc alone, in other stacks: −0.05 V for a whole film of its oxide, with fixed charge taken out (Adachi et al., ECS Transactions 11(4), 157, 2007). Measured with Y alone, in other stacks: −0.14 V for 0.1 nm of its oxide, and −0.22 V for 0.7 nm (Zheng et al., IEEE Transactions on Electron Devices, 2022).", "limits": "There is no silicon channel, gate metal or fixed charge, and the layer was put at the interface by hand. The potentials have no explicit long-range electrostatics. PET-MAD's energies favour large dipoles more than r²SCAN's do, so it probably exaggerates differences between layers. The slab's free faces can set its gap. The melt's height is fixed by an assumed volume for each oxide, which the added thickness mostly repeats.", "note": "This is one small glass. Its step scatters from glass to glass by 0.6 to 1.2 V, depending on the layer, so only the mean of many is a prediction. A state's shares are as the DFT code divides it among the atoms, and another division would give other shares.", "zero_of_the_shifts": "The blank only adds HfO₂ to HfO₂, which should shift nothing, yet its vacuum step lies 0.26 ± 0.05 V from that of the stack with no layer, for an unknown cause. So the zero of these shifts is unsure by about that much, and those from the blank were mostly more negative than the measured ones.", "threshold_shift_of_all_cells_V": {"mean": -0.371, "standard_error": 0.071, "cells": 128, "mean_from_the_stack_with_no_layer": -0.106}, "r2SCAN": {"vacuum_step_hafnia_less_silica_eV": -1.027, "slab_gap_eV": 3.889, "highest_filled_state_shares": {"O": 0.94, "Si": 0.01, "Hf": 0.0, "Sc": 0.04, "Y": 0.01}, "lowest_empty_state_shares": {"O": 0.39, "Si": 0.0, "Hf": 0.61, "Sc": 0.0, "Y": 0.0}, "threshold_shift_V": -0.613, "largest_force_left_eV_per_angstrom": 0.115, "dopants": {"Sc": {"effective_coordination_number": 4.28, "oxygen_bond_angstrom": 2.054, "share_of_its_oxygens_on_Si": 0.57, "share_of_its_oxygens_on_Hf": 0.0}, "Y": {"effective_coordination_number": 4.49, "oxygen_bond_angstrom": 2.236, "share_of_its_oxygens_on_Si": 0.77, "share_of_its_oxygens_on_Hf": 0.23}}, "Si_O_Si_bridges": 39, "oxygens_on_one_Si": 18, "O_O_bonds": 0}, "HSE06_on_that_structure": {"vacuum_step_hafnia_less_silica_eV": -1.159, "slab_gap_eV": 4.864}, "structure_from_the_learned_potentials": {"cell_angstrom": [10.5, 10.5, 29.0], "elements": "O O Si O Si O Si O O O O Si O Si O O Si O O O O O O Si O O O O Si O O O Si Si Si O O Si O O Si O Si O O Si Si O O Si O Si Si O Si Si O O O O O O O O O O O Si O O Si Si O O Hf Hf O O O Hf Hf O O O O Hf Hf O Hf O Hf Hf O O O O O O O Hf Hf O O O O O O O O O Hf Hf O O O Hf Hf O O Hf O Hf O O O O Hf O Hf Hf O Hf Hf O O O O O Hf O Hf O O O O Sc O O O Y O O O Y Y O O O Y O Sc O Y Y", "tags": "00001100111011010101000000110000100001011011001110101111010001100100101011122122111212212221211121221111211112211212122221222111222112221212122111111111111111111111", "positions_angstrom": [[2.664, 7.051, 7.4], [5.564, 3.476, 7.872], [6.219, 0.589, 6.902], [2.446, 10.055, 8.812], [5.993, 5.332, 15.6], [1.21, 10.371, 16.452], [6.163, 3.412, 6.371], [1.375, 8.033, 5.367], [1.087, 9.444, 13.921], [6.472, 6.918, 9.995], [9.462, 7.92, 12.179], [8.824, 4.387, 7.189], [5.267, 6.268, 12.077], [0.229, 2.916, 14.744], [7.292, 1.156, 8.014], [2.157, 5.231, 12.167], [5.41, 6.345, 5.878], [3.883, 7.138, 9.758], [6.736, 7.254, 5.568], [6.481, 0.926, 10.511], [0.376, 8.959, 7.619], [8.032, 5.595, 7.869], [9.531, 3.603, 8.429], [0.558, 3.048, 8.451], [3.46, 4.846, 8.45], [6.916, 9.828, 6.167], [7.651, 4.298, 12.144], [4.982, 8.775, 11.52], [0.179, 8.973, 6.02], [4.008, 6.889, 5.184], [3.392, 2.081, 8.472], [5.607, 4.732, 5.554], [7.874, 3.842, 13.683], [7.649, 8.38, 6.359], [3.836, 6.4, 8.327], [9.908, 4.815, 6.048], [5.872, 1.86, 5.904], [0.3, 10.27, 15.078], [5.21, 6.528, 7.476], [0.542, 8.392, 10.159], [0.015, 1.62, 10.7], [7.77, 8.082, 7.969], [5.056, 7.28, 10.867], [8.912, 6.934, 9.976], [9.162, 8.438, 5.721], [3.307, 0.58, 7.849], [7.706, 6.801, 8.907], [0.404, 0.276, 9.928], [6.943, 2.553, 13.9], [0.934, 4.253, 5.943], [4.807, 5.394, 18.177], [4.21, 3.451, 8.735], [7.785, 0.691, 9.656], [5.409, 0.398, 13.21], [0.942, 9.552, 9.046], [5.325, 9.265, 13.096], [0.987, 2.714, 5.321], [4.406, 3.363, 10.348], [1.383, 4.032, 7.472], [1.86, 5.415, 5.31], [4.829, 0.07, 7.598], [0.966, 2.87, 9.98], [8.944, 1.725, 10.258], [2.594, 0.757, 6.394], [7.766, 3.491, 6.39], [7.199, 5.227, 14.428], [0.278, 0.039, 5.514], [2.464, 6.873, 5.78], [4.204, 8.768, 14.16], [0.528, 1.597, 7.703], [9.427, 8.37, 10.615], [1.073, 1.298, 6.173], [4.556, 3.458, 20.015], [2.312, 7.014, 20.124], [8.668, 5.236, 19.7], [2.427, 8.731, 23.396], [0.957, 8.734, 22.002], [10.376, 8.706, 18.346], [8.928, 8.742, 21.795], [2.429, 1.729, 23.395], [8.795, 8.776, 19.65], [7.56, 10.449, 19.783], [7.452, 3.502, 19.983], [1.282, 10.483, 23.816], [2.374, 10.265, 19.492], [2.428, 5.227, 23.393], [10.345, 3.481, 22.28], [1.896, 2.095, 18.717], [7.682, 5.233, 23.38], [3.726, 6.98, 23.766], [5.091, 6.982, 22.29], [3.563, 1.538, 19.636], [3.725, 10.48, 23.771], [7.198, 1.832, 18.137], [10.063, 0.032, 20.152], [6.203, 0.046, 16.177], [8.928, 1.732, 21.798], [9.904, 1.696, 18.141], [0.96, 5.23, 21.997], [5.089, 10.482, 22.292], [3.567, 5.366, 19.716], [7.614, 7.056, 19.891], [4.712, 1.657, 18.012], [2.469, 7.874, 17.779], [3.674, 8.736, 21.81], [10.017, 5.393, 18.16], [10.085, 6.961, 20.209], [7.491, 8.725, 17.926], [4.497, 5.655, 15.072], [6.204, 8.733, 21.996], [5.092, 3.481, 22.29], [0.537, 3.523, 18.178], [10.036, 3.51, 20.078], [6.206, 1.73, 22.003], [2.024, 6.675, 14.609], [10.347, 6.982, 22.278], [3.526, 8.609, 19.537], [8.979, 6.985, 23.748], [6.536, 10.48, 23.814], [7.681, 8.733, 23.382], [8.932, 5.234, 21.795], [6.239, 6.99, 18.408], [1.281, 3.482, 23.816], [8.977, 10.484, 23.758], [3.678, 1.728, 21.809], [0.461, 3.445, 16.254], [0.742, 0.156, 18.34], [9.406, 9.507, 15.39], [7.683, 1.731, 23.386], [10.343, 10.484, 22.283], [3.726, 3.477, 23.766], [6.151, 0.012, 18.251], [8.593, 1.752, 19.687], [6.206, 5.233, 21.996], [6.536, 3.485, 23.811], [1.284, 6.979, 23.811], [4.923, 8.678, 18.029], [8.976, 3.483, 23.751], [0.904, 6.876, 18.645], [3.678, 5.228, 21.809], [6.074, 3.533, 18.385], [0.96, 1.733, 22.001], [6.538, 6.984, 23.809], [4.854, 10.421, 20.054], [9.393, 3.697, 14.162], [2.245, 3.228, 11.961], [5.95, 3.822, 16.266], [7.3, 5.196, 18.185], [1.99, 4.948, 18.586], [7.47, 8.867, 15.612], [8.5, 9.634, 10.053], [1.563, 3.431, 13.986], [4.892, 7.019, 20.122], [1.198, 7.652, 12.889], [3.57, 7.628, 15.82], [10.467, 1.331, 14.715], [0.634, 1.855, 12.122], [6.735, 8.457, 13.496], [5.771, 2.476, 11.808], [6.345, 6.81, 16.283], [2.927, 4.957, 13.946], [4.018, 3.039, 13.168], [7.393, 6.512, 12.38], [5.348, 1.712, 15.019]]}, "structure_after_r2SCAN": {"cell_angstrom": [10.5, 10.5, 29.0], "elements": "O O Si O Si O Si O O O O Si O Si O O Si O O O O O O Si O O O O Si O O O Si Si Si O O Si O O Si O Si O O Si Si O O Si O Si Si O Si Si O O O O O O O O O O O Si O O Si Si O O Hf Hf O O O Hf Hf O O O O Hf Hf O Hf O Hf Hf O O O O O O O Hf Hf O O O O O O O O O Hf Hf O O O Hf Hf O O Hf O Hf O O O O Hf O Hf Hf O Hf Hf O O O O O Hf O Hf O O O O Sc O O O Y O O O Y Y O O O Y O Sc O Y Y", "tags": "00001100111011010101000000110000100001011011001110101111010001100100101011122122111212212221211121221111211112211212122221222111222112221212122111111111111111111111", "positions_angstrom": [[2.664, 7.051, 7.4], [5.564, 3.476, 7.872], [6.219, 0.589, 6.902], [2.446, 10.055, 8.812], [5.846, 5.471, 15.393], [1.062, 10.668, 16.272], [6.163, 3.412, 6.371], [1.375, 8.033, 5.367], [0.997, 9.795, 13.783], [6.415, 6.911, 9.921], [9.438, 8.074, 12.169], [8.824, 4.387, 7.189], [5.226, 6.401, 12.033], [0.098, 3.104, 14.549], [7.292, 1.156, 8.014], [2.299, 5.05, 11.92], [5.41, 6.345, 5.878], [3.829, 7.178, 9.725], [6.736, 7.254, 5.568], [6.475, 0.914, 10.478], [0.376, 8.959, 7.619], [8.032, 5.595, 7.869], [9.531, 3.603, 8.429], [0.558, 3.048, 8.451], [3.46, 4.846, 8.45], [6.916, 9.828, 6.167], [7.478, 4.373, 12.01], [4.979, 8.893, 11.326], [0.179, 8.973, 6.02], [4.008, 6.889, 5.184], [3.392, 2.081, 8.472], [5.607, 4.732, 5.554], [7.774, 3.953, 13.543], [7.649, 8.38, 6.359], [3.836, 6.4, 8.327], [9.908, 4.815, 6.048], [5.872, 1.86, 5.904], [0.13, 10.535, 14.929], [5.21, 6.528, 7.476], [0.532, 8.394, 10.147], [0.015, 1.601, 10.69], [7.77, 8.082, 7.969], [5.023, 7.361, 10.788], [8.848, 6.966, 10.023], [9.162, 8.438, 5.721], [3.307, 0.58, 7.849], [7.688, 6.8, 8.897], [0.365, 0.266, 9.88], [6.915, 2.639, 13.843], [0.934, 4.253, 5.943], [4.587, 5.575, 17.929], [4.21, 3.451, 8.735], [7.783, 0.704, 9.635], [5.337, 0.476, 13.087], [0.942, 9.551, 9.031], [5.214, 9.363, 12.92], [0.987, 2.714, 5.321], [4.394, 3.338, 10.341], [1.383, 4.032, 7.472], [1.86, 5.415, 5.31], [4.829, 0.07, 7.598], [0.952, 2.85, 9.974], [8.937, 1.73, 10.27], [2.594, 0.757, 6.394], [7.766, 3.491, 6.39], [7.114, 5.342, 14.301], [0.278, 0.039, 5.514], [2.464, 6.873, 5.78], [3.962, 8.832, 13.821], [0.528, 1.597, 7.703], [9.404, 8.422, 10.592], [1.073, 1.298, 6.173], [4.348, 3.631, 19.768], [2.096, 7.2, 19.868], [8.465, 5.416, 19.462], [2.206, 8.904, 23.15], [0.736, 8.907, 21.756], [10.198, 8.899, 18.118], [8.706, 8.915, 21.549], [2.208, 1.902, 23.149], [8.604, 8.94, 19.412], [7.363, 10.614, 19.543], [7.238, 3.676, 19.749], [1.06, 10.655, 23.57], [2.189, 10.438, 19.243], [2.207, 5.4, 23.147], [10.124, 3.653, 22.034], [1.681, 2.286, 18.53], [7.46, 5.405, 23.134], [3.505, 7.152, 23.519], [4.87, 7.154, 22.044], [3.366, 1.711, 19.387], [3.504, 10.653, 23.525], [6.982, 1.997, 17.906], [9.849, 0.216, 19.916], [6.013, 0.132, 15.983], [8.707, 1.904, 21.552], [9.689, 1.894, 17.908], [0.739, 5.402, 21.751], [4.868, 10.654, 22.046], [3.354, 5.542, 19.467], [7.406, 7.226, 19.682], [4.498, 1.824, 17.749], [2.298, 8.001, 17.506], [3.452, 8.908, 21.564], [9.801, 5.575, 17.917], [9.882, 7.134, 19.955], [7.306, 8.868, 17.718], [4.364, 5.759, 14.832], [5.982, 8.905, 21.75], [4.871, 3.653, 22.043], [0.328, 3.711, 17.96], [9.82, 3.694, 19.845], [5.984, 1.902, 21.757], [1.917, 6.841, 14.367], [10.125, 7.154, 22.032], [3.316, 8.773, 19.277], [8.757, 7.157, 23.502], [6.314, 10.652, 23.568], [7.459, 8.905, 23.135], [8.71, 5.406, 21.549], [6.039, 7.158, 18.2], [1.06, 3.654, 23.57], [8.755, 10.657, 23.512], [3.456, 1.901, 21.563], [0.284, 3.685, 16.04], [0.543, 0.368, 18.146], [9.303, 9.671, 15.234], [7.462, 1.903, 23.14], [10.122, 10.657, 22.037], [3.504, 3.65, 23.519], [5.948, 0.17, 18.027], [8.38, 1.926, 19.446], [5.984, 5.405, 21.749], [6.315, 3.658, 23.565], [1.062, 7.151, 23.565], [4.728, 8.833, 17.786], [8.755, 3.656, 23.505], [0.703, 7.054, 18.38], [3.456, 5.4, 21.563], [5.87, 3.7, 18.169], [0.738, 1.905, 21.754], [6.316, 7.156, 23.563], [4.65, 10.595, 19.807], [9.336, 3.926, 13.881], [2.336, 3.108, 11.892], [5.777, 3.976, 16.076], [7.089, 5.372, 17.96], [1.778, 5.121, 18.356], [7.357, 9.032, 15.433], [8.487, 9.654, 9.992], [1.501, 3.488, 13.861], [4.68, 7.191, 19.879], [1.202, 8.066, 12.785], [3.521, 7.739, 15.609], [10.179, 1.555, 14.567], [0.696, 1.739, 12.088], [6.597, 8.545, 13.382], [5.79, 2.466, 11.76], [6.126, 6.972, 16.065], [2.762, 5.076, 13.766], [4.024, 2.974, 13.174], [7.343, 6.612, 12.28], [5.168, 1.89, 14.881]]}, "run_times": ["melt and quench of 2 cells with the learned potential PET-MAD, 64 runs (164 atoms): 2,374 to 6,176 s each on 4 vCPUs (AMD EPYC, Intel Xeon).", "r²SCAN relaxation, 128 runs (164 atoms): 116 to 1,543 s each on 16 vCPUs (AMD EPYC, Intel Xeon).", "HSE06 single point, 4 runs (164 atoms): 417 to 856 s each on 16 vCPUs (AMD EPYC, Intel Xeon)."]}